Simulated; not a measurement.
{"formula": "Sr7Bi3N2", "space_group": "Cmmm", "property": "electric field gradients and quadrupole couplings", "method": {"name": "r²SCAN+rVV10", "program": "dft", "known_error": "In our tests on 74 crystals, 83 quadrupole couplings of various elements lay typically 10% from the measured ones, and within 25% four times in five, though small ones can be far off."}, "notes": ["The gradients are for atoms at rest. Vzz is the tensor's principal value of largest size. A coupling is the size of eQVzz/h, for the isotope's tabulated quadrupole moment Q (Stone, IAEA, INDC(NDS)-0833, 2021, and for Bi arXiv:2503.19488). A site's number counts its element's sites in the structure's order. The gradients are calculated with harder PAW data than usual, which can change the gradients at elements other than Bi by about a tenth.", "Spin–orbit coupling is left out, which can move the gradients at and beside Bi. In our tests it moved some heavy elements' by next to nothing, and Bi's in Bi₂Se₃ by over half."], "caution": "Some of these results are doubtful; see the notes after them.", "values": {"sites": {"Sr1": {"Vzz_1e21_V_per_m2": -16.9, "asymmetry": 0.07, "isotope": "87Sr", "quadrupole_coupling_size_MHz": 125, "highest_NQR_line_MHz": 20.8}, "Sr2": {"Vzz_1e21_V_per_m2": -4.73, "asymmetry": 0.38, "isotope": "87Sr", "quadrupole_coupling_size_MHz": 34.9, "highest_NQR_line_MHz": 5.75}, "Sr3": {"Vzz_1e21_V_per_m2": -17.1, "asymmetry": 0.06, "isotope": "87Sr", "quadrupole_coupling_size_MHz": 126, "highest_NQR_line_MHz": 21.0}, "Sr4": {"Vzz_1e21_V_per_m2": -20.4, "asymmetry": 0.07, "isotope": "87Sr", "quadrupole_coupling_size_MHz": 150, "highest_NQR_line_MHz": 25.0}, "Bi1": {"Vzz_1e21_V_per_m2": -5.75, "asymmetry": 0.79, "Vzz_axis": "along c", "isotope": "209Bi", "quadrupole_coupling_size_MHz": 58.7, "highest_NQR_line_MHz": 9.27}, "Bi2": {"Vzz_1e21_V_per_m2": 28.3, "asymmetry": 0.21, "Vzz_axis": "along b", "isotope": "209Bi", "quadrupole_coupling_size_MHz": 289, "highest_NQR_line_MHz": 47.9}, "N": {"Vzz_1e21_V_per_m2": -0.96, "asymmetry": 0.43, "isotope": "14N", "quadrupole_coupling_size_MHz": 0.473, "highest_NQR_line_MHz": 0.406}}}, "structure": {"cell": {"a": 5.23, "b": 26.62, "c": 5.092}, "sites": [["Sr", "2a", 0, 0, 0], ["Sr", "4i", 0, 0.1958, 0], ["Sr", "4i", 0, 0.4014, 0], ["Sr", "4j", 0, 0.0974, 0.5], ["Bi", "2c", 0.5, 0, 0.5], ["Bi", "4j", 0, 0.3113, 0.5], ["N", "4i", 0, 0.0992, 0]], "relaxed_in": "r²SCAN+rVV10", "starting_structure": "a calculated one from the Alexandria database"}, "ground_state": {"method": "r²SCAN+rVV10", "program": "dft", "energy_above_hull_meV_per_atom": 67, "magnetic_order": "none"}, "notes_on_the_results": {"notes": ["At Bi1, a coarser mesh of k-points changes the gradient by 7%.", "At Bi2, a coarser mesh of k-points changes the gradient by 8%.", "By Löwdin's projections, Bi1's p orbital along the axis of Vzz holds 1.30 electrons, and the two across it 1.27 each on average; Bi2's p orbital along the axis of Vzz holds 1.18 electrons, and the two across it 1.30 each on average. These counts move charge from anions to cations, so they compare only between sites with like neighbours, and to about 0.03 electron. In our tests an imbalance of under 0.2 electron followed the gradient poorly.", "At Sr1, Sr2, Sr3, Sr4 and N, a coarser mesh of k-points may change the gradient by up to a quarter, or by 0.04 × 10²¹ V/m² where it is small.", "The remaining notes are on the crystal's structure and ground state.", "Spin–orbit coupling takes the ground state's density of states at the Fermi level from 0.50 to 0.40 per eV per atom."]}, "run_times": {"this_property": ["r²SCAN+rVV10 single point with electric field gradients, 2 runs (12 atoms, 800 eV cutoff): 33 s (240 k-points) and 44 s (560 k-points) on 16 vCPUs (AMD EPYC).", "r²SCAN+rVV10 single point (12 atoms, 240 k-points): 20 s on 16 vCPUs (AMD EPYC).", "Together these used 26 vCPU-minutes."]}}